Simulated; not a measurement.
{"film": "amorphous InGaZnO₄", "defect": "one H in an oxygen vacancy", "method": "Plane-wave PAW DFT in VASP 6.6.1, with the potentials In_d, Ga_d_GW, Zn, O and H, at 450 eV, in a periodic amorphous cell of about 72 metal atoms, made self-consistent at the one k-point (¼, ¼, ¼). Each run begins with a rough one in PBEsol, which in a charged cell gives a BRMIX warning, as it starts from neutral atoms. Every run is a single point at a structure that r²SCAN relaxed in our DFT code, in a cell that a learned potential had quenched. A defect's structure is a minimum from a search about one site. It needn't be the lowest there, nor its charge the stable one. The cell has one defect for about 100 O, and a uniform background cancels any charge. Its O are matched to the perfect film's by the least movement, which also names any vacant site, and a distance from the defect is from the nearest of that site and its H. r²SCAN and LAK are meta-GGAs, and HSE06 is a screened hybrid. A shift is a core electron's binding energy, as XPS sees it, less its element's mean in the perfect cell. An initial-state shift has no hole, and is that of the depth of r²SCAN's 1s level, for the metals too. A shift with the hole comes from the cost in total energy of taking an electron from one atom's O 1s, In 3d, Ga 2p or Zn 2p shell and out of the cell, while the valence electrons relax, without spin, and the atoms and the other core electrons are held. That cost less the 1s level's depth is set against its mean over eight O, or two atoms of that metal, drawn at random from the perfect cell, and the difference is added to the initial-state shift. A defect's cell is aligned with the perfect one on the levels of the half of the atoms that lie furthest from the defect. The atoms described are any hydroxyl's O, the nearest metal to any H on metal and, where electrons are trapped, the nearby metal or pair of metals whose spheres gain most s electrons in r²SCAN. Beside an H, those must also match the metals that hold the electrons in our DFT code. If that leaves no O or no metal, the most changed one is added, which is that within 4 Å whose 1s level the defect moves most, up or down. In, Ga and Zn count as bonded to O within 2.65, 2.35 and 2.5 Å, and to H within 2.45, 2.2 and 2.25, and H to O within 1.3.", "film's_making": "The film is modelled by 8 cubic, periodic and stoichiometric cells of 168 atoms, with no surface and no hydrogen of their own. A learned potential cooled each from a melt, at 10 K/ps from 1,900 to 700 K, at no pressure. r²SCAN relaxed the cells to zero pressure, though a cube keeps a shear stress of about 1 GPa, and aged them: it put a vacancy (neutral, and +2) or a proton at each O, or a hydride beside each metal atom, relaxed, undid that and relaxed again, and kept any form that was over 0.04 eV lower with no O–O or metal–metal bond. A wider search can still find lower ones. A sputtered or ALD film isn't made so, and its structure may differ.", "known_errors": "An initial-state shift can have the wrong sign beside a defect: in our first 450 or so defects, r²SCAN's hole added 0.4 to 1.0 eV at a hydroxyl, and took 0.3 to 1.0 eV from a metal with trapped electrons, 0.2 ± 0.1 from a hydride's metal and 0.1 ± 0.2 from an O beside a vacancy. Beside a charged defect that was alone, with no free carriers, the shifts would be roughly 0.2 eV higher for each positive charge and lower for each negative one, which can be 100% of them, and that isn't added. The few drawn atoms leave the zero of the shifts with a hole unsure by about 0.04 eV, or 8% of a shift of 0.5 eV. In five defects' cells, a cutoff of 600 eV or four k-points moved r²SCAN's shifts by at most 0.01 eV, or 2% of their mean size. Between gases, such shifts were within about 5% of those of PySCF with all electrons, though each metal had only two or three gases. No larger cell was tried, and no second code has repeated a film.", "lab_check": "Against hydroxyls' measured O 1s shifts in eight crystalline hydroxides and oxyhydroxides, r²SCAN's were 14% (0.16 eV) off on average, mostly too small, which passes our bar of 25%. LAK's and HSE06's were 12% off. In amorphous InGaZnO₄, ZnGa₂O₄ and ZnAl₂O₄, seven separations of O 1s from a metal's line, less the same in that metal's own oxide, were 92% (0.23 eV) off in r²SCAN, which misses that bar, though the sources themselves scatter by 0.1 to 0.3 eV. The shifts of metal–metal bonds in GaSe and InSe had the right sign and were 33% too small, but are too few for a test. No shift at a vacancy or a hydride was checked.", "series": "XPS shifts: single H atoms in oxygen vacancies in amorphous InGaZnO₄", "cell": {"name": "cell 1, site 97", "atoms_with_no_defect": "In24 Ga24 Zn24 O96", "side_Å": 12.93, "film's_density_g/cm³": 5.84}, "charge": "+1", "hydrogen_is": "H on metal", "metals_about_the_vacant_site_in_the_perfect_film": "InGa2Zn", "atoms_within_4_Å_of_the_defect_or_described_below,_by_their_numbers_in_this_cell,_xyz_in_Å": "the vacant site: 0.17 -0.06 -0.30; H 167: 0.00 0.00 0.00; Ga 32: 0.38 -1.46 0.97; Zn 66: -0.73 1.64 0.54; In 6: -1.22 -0.89 -2.00; Ga 30: 2.30 -0.62 -1.44; O 103: -0.70 -2.46 -0.61; O 104: 0.87 -1.38 -2.43; O 152: -1.95 0.67 1.65; O 128: 1.90 -2.05 -0.06; O 74: 2.77 0.63 -0.10; O 134: 1.23 -0.50 2.37; Ga 45: 2.05 0.94 1.60; O 90: 1.05 2.42 1.14; O 141: -3.05 -0.42 -1.07; O 146: -0.69 -2.45 2.06; O 142: -1.14 0.77 -3.25; O 148: -1.69 2.83 -0.59; Ga 28: -3.38 -0.17 0.80; Zn 57: 0.98 -3.38 -1.24; O 80: 2.73 0.65 -2.80; O 149: 1.19 3.23 -1.65", "about_this_form": ["The perfect film here is a lower form of the cell, to which the search for this defect led, though the drawn atoms are the first form's."], "atoms": [{"line": "O 1s of atom 103", "is": "the most changed O within 4 Å", "neighbours_(and_how_many_O_each_metal_has)": "Zn at 2.01 Å (5 O), In at 2.08 Å (5 O), In at 2.16 Å (5 O), Ga at 2.16 Å (4 O)", "from_the_defect_Å": 2.57, "in_the_perfect_film": "Zn at 1.96 Å (5 O), In at 2.04 Å (5 O), In at 2.13 Å (6 O)", "moved_from_there_Å": 0.45, "initial-state_shift_in_r²SCAN_eV": 0.04, "of_which_the_change_from_the_perfect_film_eV": 0.67, "shift_with_the_hole_eV": {"r²SCAN": -0.13, "LAK": -0.12, "HSE06": -0.12}}, {"line": "Ga 2p of atom 32", "is": "the nearest metal to an H on metal", "neighbours": "O at 1.82, 1.90, 1.93 and 2.16 Å; H at 1.79 Å; nearest metal Zn at 2.99 Å", "from_the_defect_Å": 1.79, "in_the_perfect_film": "O at 1.80, 1.86, 1.91 and 1.92 Å; nearest metal Ga at 2.93 Å", "moved_from_there_Å": 0.13, "initial-state_shift_in_r²SCAN_eV": 0.36, "of_which_the_change_from_the_perfect_film_eV": 0.21, "shift_with_the_hole_eV": {"r²SCAN": 0.19, "LAK": 0.21, "HSE06": 0.23}}], "other_atoms_within_4_Å": {"columns": "the atom (and its neighbours), its distance from the defect in Å, its initial-state shift in r²SCAN, and the change in that from the perfect film, in eV", "rows": ["Zn 66 (3 O and 1 H, was 4 O) 1.88 0.63 0.67", "In 6 (5 O, was 6 O) 2.35 0.28 0.53", "Ga 30 (5 O, was 6 O) 2.49 0.29 0.11", "O 104 (In2GaZn) 2.61 0.20 0.39", "O 152 (InGaZn) 2.64 -0.17 0.10", "O 128 (Ga3Zn) 2.65 0.27 0.10", "O 74 (Ga3) 2.70 0.27 0.33", "O 134 (InGa2) 2.71 0.18 -0.06", "Ga 45 (4 O) 2.77 0.02 0.07", "O 90 (InGaZn2) 2.88 0.72 0.13", "O 141 (In3Ga) 3.26 -0.04 0.13", "O 146 (InGaZn) 3.28 -0.30 -0.13", "O 142 (InGaZn) 3.33 0.04 0.16", "O 148 (InGaZn) 3.35 -0.11 0.10", "Ga 28 (5 O) 3.48 0.11 0.05", "Zn 57 (5 O) 3.54 0.27 0.37", "O 80 (InGa2) 3.65 0.18 0.01", "O 149 (InGa2) 3.70 0.55 0.03"]}, "initial-state_shifts_in_r²SCAN_of_the_cell's_95_O": {"mean_change_from_the_perfect_film_of_the_13_within_4_Å_eV": 0.15, "greatest_eV": {"here": 0.91, "at_the_same_sites_in_the_perfect_film": 0.89}, "number_over_+0.8_eV": {"here": 1, "at_the_same_sites_in_the_perfect_film": 1}}, "rough_addition_to_the_shifts_beside_the_defect_if_it_were_alone,_with_no_background_or_free_carriers,_as_a_point_charge_in_the_film's_calculated_static_permittivity_eV": 0.2, "mean_seconds_for_one_hole_on_16_vCPUs,_with_the_last_two_starting_from_r²SCAN's_orbitals": {"the start in PBEsol": 228, "r²SCAN": 356, "LAK": 418, "HSE06": 2498}, "run_times": ["r²SCAN ground state, with core levels and field gradients, in VASP, 2 runs (168 atoms): 526 to 633 s each on 16 vCPUs (AMD EPYC, Intel Xeon).", "single points with a core hole in r²SCAN, then LAK, then HSE06, in VASP, 2 runs (168 atoms): 3,264 to 3,737 s each on 16 vCPUs (Intel Xeon).", "LAK ground state, with core levels and field gradients, in VASP (168 atoms): 675 s on 16 vCPUs (Intel Xeon).", "HSE06 ground state, with core levels and field gradients, in VASP (168 atoms): 2,623 s on 16 vCPUs (Intel Xeon)."]}